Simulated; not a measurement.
{"formula": "Ag2Nb3AsS6", "space_group": "Amm2", "property": "plasma frequency and Fermi velocity", "method": {"name": "r²SCAN", "program": "The DFT code and BoltzTraP2 26.3.1", "known_error": "In our tests on 28 metals, its plasma frequencies missed the measured ones by 13% in the median and were mostly too high, most of all in the magnets Fe and FeSn, at 1.7 and 2.6 times the measured."}, "notes": ["BoltzTraP2 interpolated the bands from 406 irreducible k-points. The sums over the Fermi surface are at 300 K, without spin–orbit coupling. The plasma frequency is Drude's, unscreened. All electrons are taken to have one mean free path λ, which isn't calculated. Correlations that make electrons heavier are left out."], "values": {"plasma_frequency_eV": 2.3, "rms_fermi_velocity_1e5_m_per_s": 2.58, "resistivity_times_mean_free_path_1e-16_ohm_m2": 25.9, "lowest_plasma_frequency_eV": 1.46, "highest_plasma_frequency_eV": 2.65, "resistivity_times_mean_free_path_along_best_axis_1e-16_ohm_m2": 18.9, "resistivity_times_mean_free_path_along_worst_axis_1e-16_ohm_m2": 58.4}, "structure": {"cell": {"a": 8.105, "b": 9.904, "c": 5.756}, "sites": [["Ag", "4d", 0, 0.1733, 0], ["Nb", "2b", 0.5, 0, 0.0492], ["Nb", "4e", 0.5, 0.1669, 0.5564], ["As", "2a", 0, 0, 0.366], ["S", "4c", 0.3104, 0, 0.382], ["S", "8f", 0.3054, 0.1675, 0.8897]], "relaxed_in": "r²SCAN", "starting_structure": "a calculated one, made by putting other elements into a structure from the Materials Project or the Crystallography Open Database and relaxing it with the learned potential PET-OMat"}, "ground_state": {"method": "r²SCAN", "program": "dft", "energy_above_hull_meV_per_atom": 62, "magnetic_order": "none"}, "notes_on_the_results": {"notes": ["The plasma frequency is 2.65 eV along c, 2.58 along b and 1.46 along a, with a root mean square of 2.30. On their own k-mesh, these sums have 0.59 states per eV and atom at the Fermi level.", "The resistivity times λ is 18.9 × 10⁻¹⁶ Ω m² along c, 21.9 along b and 58.4 along a, with a harmonic mean of 25.9."]}, "run_times": {"this_property": ["r²SCAN single point with band energies, 5 runs (12 atoms, 192 k-points): from 11 s (bands at 63 k-points) to 39 s (bands at 320 k-points) on 16 vCPUs (AMD EPYC), summing to 2.5 min.", "BoltzTraP2, band interpolation and Boltzmann transport, 3 runs (12 atoms, 5 bands): from 3 s (63 irreducible k-points) to 3 s (406 irreducible k-points) on 4 vCPUs (AMD EPYC), summing to 9 s.", "Together these used 40 vCPU-minutes."]}}